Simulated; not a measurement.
{"formula": "ZrTiO4", "space_group": "P2/c", "property": "point defect", "of": {"defect": "O vacancy", "site": ["O", "4g", 0.239, 0.0776, 0.5915]}, "method": {"name": "DD-RSH-CAM supercell at one k-point, with the atoms held where r²SCAN left them after a search in PBEsol, and corrected for its size", "program": "Our DFT code for the hybrid's energies, with VASP 6.6.1 for the search and the defect's orbitals, our DFT code for the band gap and the permittivities, and pydefect 0.10.1 for the correction", "known_error": "Seven anion vacancies' levels were 0.2 eV from measured ones on average. Those checks against measurement, and any on this hybrid's levels in the notes, took its energies from VASP, and weren't repeated with our DFT code's, which are used here."}, "notes": ["The remaining notes are on the crystal's structure and ground state.", "In a wide-gap oxide of Ti, V, Nb, Ta, Mo or W, the gap in r²SCAN is typically 0 to 15% below the measured edge of absorption, by our tests."], "caution": "Some of these results are doubtful; see the notes after them.", "structure": {"cell": {"a": 4.901, "b": 5.186, "c": 5.047, "beta": 97.34}, "sites": [["Zr", "2e", 0, 0.237, 0.25], ["Ti", "2f", 0.5, 0.6948, 0.25], ["O", "4g", 0.239, 0.0776, 0.5915], ["O", "4g", 0.2558, 0.4355, 0.9941]], "relaxed_in": "r²SCAN", "starting_structure": "a calculated one from the Alexandria database"}, "values": {"host_band_gap_eV": 5.63, "stable_charges": [2, 1, 0], "further_charges_may_be_stable": true, "transition_levels": [{"charges": "+2/+1", "above_valence_band_eV": 4.24, "below_conduction_band_eV": 1.39}, {"charges": "+1/0", "above_valence_band_eV": 4.8, "below_conduction_band_eV": 0.83}]}, "ground_state": {"method": "r²SCAN", "program": "our DFT code", "energy_above_hull_meV_per_atom": 5, "magnetic_order": "none"}, "notes_on_the_results": {"notes": ["Charges from +2 to 0 were calculated, in a supercell of 96 atoms whose images lie 10.4 Å apart. There, at one mean-value k-point, away from Γ, VASP relaxed seven defect structures with PBEsol, and then, with r²SCAN, the best at each charge that the defect held. A relaxation stops, often at its first step in the second functional, once it is predicted to gain under 4 meV more in the first or 8 meV in the second, and that gain is counted. One that runs out of steps may have up to 50 meV left. The size correction (after Kumagai and Oba) uses a static permittivity of 20 to 43 by axis. Of two sites it is on the one that is lowest at a charge of +2, by 0.01 eV in PBEsol. Its other charges were started only there, and on another site its levels may differ.", "VASP then ran DD-RSH-CAM on three of the defect's structures and on the perfect cell, with the atoms held. Those are the states that were stable in r²SCAN or might become so, and the hybrid hasn't tested any other charge. The valence-band top is the perfect cell's highest level, moved by r²SCAN's step from its k-point to the true top, and the gap of 5.6 eV is DD-RSH-CAM's by our DFT code. DD-RSH-CAM's share of exact exchange falls from 100% at short range to 18% at long range, which is the inverse of the crystal's electronic permittivity, and is half way between at 0.3 Å. Where a band edge is made of d levels whose shell isn't full, DD-RSH-CAM's gap can be far too wide: by 1 to 3 eV in the monoxides from MnO to NiO (Liu et al., 2020, J. Phys.: Condens. Matter 32, 015502). In our tests it is 0.7 eV too wide in TiO₂, whose shell is empty, and in LiCoO₂, whose cobalt has no moment, it is 6.5 eV where HSE06 gives 4.2. Our DFT code then ran each of VASP's DD-RSH-CAM supercells again, with its own PAW files, starting from VASP's spins, and sought no other spin. The hybrid's energies and forces, the potentials for its size corrections and the perfect cell's levels are all our DFT code's. VASP's runs give only the shapes and heights of the defect's orbitals, which decide whether a state counts, and the atoms' shares of the spin.", "As the Fermi level rises through the gap, the defect's charge goes from +2 to +1, then 0. (+2/+1) lies 4.24 eV above the valence-band top and 1.39 eV below the conduction-band bottom. (+1/0) lies 4.80 eV above the valence-band top and 0.83 eV below the conduction-band bottom. No negative state was found to be stable in the gap.", "Counting from the valence-band top, the study from r²SCAN's energies, in HSE06's gap of 4.7 eV, has (+2/+1) at 3.68 eV; (+1/0) at 4.00 eV. That puts (+2/+1) 1.07 eV and (+1/0) 0.74 eV below HSE06's conduction-band bottom.", "At a charge of +2, its nearest Ti (at first 1.85 Å away) moves about 0.35 Å outwards, and its 2 nearest Zr (at first 2.12 to 2.22 Å away) move about 0.2 Å outwards. At a charge of +1, with one unpaired electron and 84% of the atoms' spin on one Ti, its nearest Ti (at first 1.85 Å away) moves about 0.15 Å outwards, and its 2 nearest Zr (at first 2.12 to 2.22 Å away) move about 0.15 Å outwards. At a charge of 0, its nearest Ti (at first 1.85 Å away) moves about 0.15 Å inwards, and its 2 nearest Zr (at first 2.12 to 2.22 Å away) move about 0.05 Å outwards.", "At a charge of +1, DD-RSH-CAM leaves a force of 1.0 eV/Å, net of any in the perfect cell, on an atom, so that state might gain up to some tenths of an eV by relaxing.", "No run was made at a negative charge, since the search stops where PBEsol shows no level of the defect's own for more electrons, so such a state isn't ruled out."]}, "run_times": {"this_property": ["Our DFT code, r²SCAN DFPT permittivity and Born charges with their ground state (12 atoms, 90 k-points, further k-points of its own for the field's response): 7 s on 16 vCPUs (AMD EPYC).", "Our DFT code, RPA@r²SCAN dielectric matrix at one q-point with its ground state (12 atoms, 4 k-points, 1,142 empty bands, 150 eV screening cutoff): 14 s on 16 vCPUs (AMD EPYC).", "Our DFT code, DD-RSH-CAM single point (12 atoms, 40 k-points): 31 s on 16 vCPUs (AMD EPYC).", "Our DFT code, DD-RSH-CAM's screened stand-in single point with band energies (12 atoms, 40 k-points, bands at 6 k-points): 56 s on 16 vCPUs (AMD EPYC).", "Our DFT code, r²SCAN single point (12 atoms, 90 k-points): 8 s on 4 vCPUs (AMD EPYC).", "Our DFT code, HSE06 single point with band energies (12 atoms, 40 k-points, bands at 6 k-points): 50 s on 16 vCPUs (AMD EPYC).", "Our DFT code, r²SCAN single point with band energies (12 atoms, 160 k-points, bands at 4 k-points): 12 s on 4 vCPUs (AMD EPYC).", "Our DFT code, r²SCAN DFPT Γ-point phonons, permittivity and Born charges with their ground state (12 atoms, 90 k-points, further k-points of its own for the field's response): 20 s on 16 vCPUs (AMD EPYC).", "pydefect, finite-size charge corrections, 11 runs: 2 to 3 s each on 4 vCPUs (AMD EPYC), summing to 32 s.", "Our DFT code, DD-RSH-CAM single point of a supercell, 4 runs (1 k-point): from 4.6 min (96 atoms) to 42 min (95 atoms, spin-polarised) on 4 vCPUs, summing to 70 min.", "Its runs, timed or not, include those on the perfect crystal, and the semilocal search for the defect's structures."]}}